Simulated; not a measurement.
{"formula": "YNi4ZnGa2", "space_group": "R-3m", "property": "plasma frequency and Fermi velocity", "method": {"name": "r²SCAN", "program": "The DFT code and BoltzTraP2 26.3.1", "known_error": "In our tests on 28 metals, its plasma frequencies missed the measured ones by 13% in the median and were mostly too high, most of all in the magnets Fe and FeSn, at 1.7 and 2.6 times the measured."}, "notes": ["BoltzTraP2 interpolated the bands from 564 irreducible k-points. The sums over the Fermi surface are at 300 K, without spin–orbit coupling. The plasma frequency is Drude's, unscreened. All electrons are taken to have one mean free path λ, which isn't calculated. Correlations that make electrons heavier are left out."], "values": {"plasma_frequency_eV": 4.79, "rms_fermi_velocity_1e5_m_per_s": 4.76, "resistivity_times_mean_free_path_1e-16_ohm_m2": 11.3, "lowest_plasma_frequency_eV": 3.71, "highest_plasma_frequency_eV": 5.24, "resistivity_times_mean_free_path_along_best_axis_1e-16_ohm_m2": 9.15, "resistivity_times_mean_free_path_along_worst_axis_1e-16_ohm_m2": 21.3}, "structure": {"cell": {"a": 4.013, "c": 24.38}, "sites": [["Y", "3a", 0, 0, 0], ["Ni", "6c", 0, 0, 0.1317], ["Ni", "6c", 0, 0, 0.4053], ["Zn", "3b", 0, 0, 0.5], ["Ga", "6c", 0, 0, 0.2402]], "relaxed_in": "r²SCAN", "starting_structure": "a calculated one from the Alexandria database"}, "ground_state": {"method": "r²SCAN", "program": "dft", "energy_above_hull_meV_per_atom": 92, "magnetic_order": "none"}, "notes_on_the_results": {"notes": ["The plasma frequency is 5.24 eV in the ab plane and 3.71 along c, with a root mean square of 4.79. On their own k-mesh, these sums have 0.55 states per eV and atom at the Fermi level.", "The resistivity times λ is 9.15 × 10⁻¹⁶ Ω m² in the ab plane and 21.3 along c, with a harmonic mean of 11.3."]}, "run_times": {"this_property": ["r²SCAN single point with band energies (8 atoms, 400 k-points, bands at 80 k-points): 9 s on 4 vCPUs (AMD EPYC).", "r²SCAN single point with band energies, 4 runs (8 atoms, 400 k-points): from 6 s (bands at 213 k-points) to 18 s (bands at 320 k-points) on 16 vCPUs, summing to 53 s.", "BoltzTraP2, band interpolation and Boltzmann transport, 3 runs (8 atoms, 5 bands): from 10 s (213 irreducible k-points) to 11 s (564 irreducible k-points) on 4 vCPUs (AMD EPYC), summing to 32 s.", "Together these used 17 vCPU-minutes."]}}